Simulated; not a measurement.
{"formula": "Nb6NiAl2", "space_group": "P-62m", "property": "plasma frequency and Fermi velocity", "method": {"name": "r²SCAN", "program": "The DFT code and BoltzTraP2 26.3.1", "known_error": "In our tests on 28 metals, its plasma frequencies missed the measured ones by 13% in the median and were mostly too high, most of all in the magnets Fe and FeSn, at 1.7 and 2.6 times the measured."}, "notes": ["BoltzTraP2 interpolated the bands from 294 irreducible k-points. The sums over the Fermi surface are at 300 K, without spin–orbit coupling. The plasma frequency is Drude's, unscreened. All electrons are taken to have one mean free path λ, which isn't calculated. Correlations that make electrons heavier are left out."], "structure": {"cell": {"a": 7.182, "c": 3.418}, "sites": [["Nb", "3f", 0.4056, 0, 0], ["Nb", "3g", 0.747, 0, 0.5], ["Ni", "1a", 0, 0, 0], ["Al", "2d", "1/3", "2/3", 0.5]], "relaxed_in": "r²SCAN", "starting_structure": "a calculated one from the Alexandria database"}, "values": {"plasma_frequency_eV": 2.85, "rms_fermi_velocity_1e5_m_per_s": 2.78, "resistivity_times_mean_free_path_1e-16_ohm_m2": 18.1, "lowest_plasma_frequency_eV": 2.02, "highest_plasma_frequency_eV": 4.02, "resistivity_times_mean_free_path_along_best_axis_1e-16_ohm_m2": 9.94, "resistivity_times_mean_free_path_along_worst_axis_1e-16_ohm_m2": 30.8}, "ground_state": {"method": "r²SCAN", "program": "dft", "energy_above_hull_meV_per_atom": 97, "magnetic_order": "none"}, "notes_on_the_results": {"notes": ["The plasma frequency is 2.02 eV in the ab plane and 4.02 along c, with a root mean square of 2.85. On their own k-mesh, these sums have 0.68 states per eV and atom at the Fermi level.", "The resistivity times λ is 30.8 × 10⁻¹⁶ Ω m² in the ab plane and 9.94 along c, with a harmonic mean of 18.1."]}, "run_times": {"this_property": ["r²SCAN single point with band energies, 2 runs (9 atoms, 432 k-points): 26 s (bands at 64 k-points) and 33 s (bands at 120 k-points) on 4 vCPUs (Intel Xeon).", "r²SCAN single point with band energies, 3 runs (9 atoms, 432 k-points): from 9 s (bands at 294 k-points) to 20 s (bands at 320 k-points) on 16 vCPUs, summing to 39 s.", "BoltzTraP2, band interpolation and Boltzmann transport, 3 runs (9 atoms, 10 bands): from 5 s (120 irreducible k-points) to 6 s (294 irreducible k-points) on 4 vCPUs (AMD EPYC), summing to 17 s.", "Together these used 15 vCPU-minutes."]}}